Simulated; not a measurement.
{"formula": "BaEuHgTe3", "space_group": "Cmcm", "property": "Bader charges", "method": {"name": "r²SCAN+rVV10, with Bader's analysis of the density", "program": "our DFT code", "known_error": "In our tests on over 100 crystals, our DFT code's and VASP's mean charges of an element differed by 0.01 e in the median, and by about 0.3 e at most, in perchlorates, where our DFT code's match a calculation with all the electrons."}, "notes": ["Sites are numbered by element in the order of the structure's list, and are given only where an element's atoms differ by 0.05 e or more.", "A Bader charge is not an oxidation state: in a salt it's usually smaller, and in an alloy it also counts how the atoms share the space.", "Our own script averages the atoms' charges, and gives any maximum of the density on a bond between two like atoms of a non-metal or metalloid to those atoms.", "Electrons between the atoms, as in an electride, count as an atom's unless the density has a maximum there.", "The values leave out spin–orbit coupling.", "The remaining notes are on the crystal's structure and ground state.", "r²SCAN can make the volume of a compound of divalent Eu 5% too small."], "caution": "The crystal's structure or ground state is in some doubt; see the notes after the results.", "structure": {"cell": {"a": 4.627, "b": 15.202, "c": 11.932}, "sites": [["Ba", "4c", 0, 0.2445, 0.25], ["Eu", "4a", 0, 0, 0], ["Hg", "4c", 0, 0.5331, 0.25], ["Te", "4c", 0, 0.9167, 0.25], ["Te", "8f", 0, 0.3542, 0.5619]], "relaxed_in": "r²SCAN+rVV10", "starting_structure": "a calculated one from the Open Quantum Materials Database"}, "values": {"mean_charges_e": {"Ba": 1.42, "Eu": 1.42, "Hg": -0.02, "Te": -0.94}, "charges_of_unlike_sites_e": {"Te1": -0.88, "Te2": -0.98}, "mean_basin_volumes_Å3": {"Ba": 29.1, "Eu": 21.5, "Hg": 27.0, "Te": 44.1}}, "ground_state": {"method": "r²SCAN+rVV10", "program": "our DFT code", "energy_above_hull_meV_per_atom": 10, "magnetic_order": "antiferromagnetic", "kind_of_order_is_decided_in_this_method": false}, "notes_on_the_results": {"notes": ["The remaining notes are on the crystal's structure and ground state.", "The magnetic order is undecided, since the lowest states are too close to rank with confidence.", "r²SCAN puts europium's filled 4f states too high, which often closes a gap. In that functional the crystal's electrons nearly fill whole bands, so the real one may well be a semiconductor.", "Spin–orbit coupling takes the ground state's density of states at the Fermi level from 0.13 to 0.40 per eV per atom.", "r²SCAN+rVV10 can choose the wrong magnetic order in a metal."]}, "run_times": {"this_property": ["Our DFT code, r²SCAN+rVV10 single point with Bader charges (24 atoms, 144 k-points, spin-polarised): 8.3 min on 16 vCPUs (Intel Xeon)."]}}